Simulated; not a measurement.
{"formula": "Sb", "space_group": "R-3m", "property": "barrier to an atom's migration", "of": {"atom": "Sb", "mechanism": "vacancy", "path": "the easiest"}, "method": {"name": "r²SCAN+rVV10 in a supercell, on paths from nudged elastic bands in the learned potential PET-MAD", "program": "The DFT code, with UPET 0.3.1 and ASE 3.30 for the paths", "known_error": "For vacancies in eight pure metals in our tests, plain r²SCAN missed measured barriers by 0.12 eV on average."}, "notes": ["The barrier is the least energy, above the lowest form of one isolated vacancy, at which the hops that were found join into an endless path. The energy to make the vacancy, its binding to other defects, and zero-point motion are left out.", "The supercell has 50 atoms and repeats every 11.3 Å, with the crystal's lattice held. The vacancy is neutral, since the crystal is a metal.", "The potential's own values, the neighbours at the saddle and the size corrections come from structures that the learned potential PET-MAD relaxed and DFT didn't. The potential was trained on r²SCAN.", "Each energy has its own size correction, for the strain between the defect and its periodic copies, which the potential finds in a cell of 250 atoms.", "Fixed settings of the search for hops, unless a run says otherwise: BFGS relaxes the defect's forms to 0.015 eV/Å or for 150 steps, whichever comes first. A band starts with 5 to 9 images between its ends, and has springs of 1 eV/Å² and the improved tangent. FIRE moves it to 0.3 eV/Å or for 25 steps, and then, with its top image climbing and looser limits for the others, to 0.04 eV/Å or for 80 steps. A band that passes a resting place is split there. A top image that hasn't settled is then moved on its own, by BFGS. A hop is given up if its ends relax to other places, if over 0.12 eV/Å is left on its top image, or if an atom jumps over 2.2 Å between images. In a larger cell BFGS relaxes each form and saddle to 0.01 eV/Å or for 110 steps, with a saddle kept from moving along its band. Any band still running 120 minutes into the search is stopped, and so is any relaxation at 180 minutes.", "Fixed settings of DFT's correction of a hop: it takes up to 10 quasi-Newton steps, which start from the potential's force constants and move no atom over 0.2 Å. They end once the next is predicted to change the energy by under 0.02 eV, or 0.06 after the last that is allowed, and that change is added. A saddle whose first forces reach 0.15 eV/Å (rms) is also tested by a step off it.", "The values leave out spin–orbit coupling."], "caution": "Some of these results are doubtful; see the notes after them.", "structure": {"cell": {"a": 4.328, "c": 11.342}, "sites": [["Sb", "6c", 0, 0, 0.2333]], "relaxed_in": "r²SCAN+rVV10", "starting_structure": "a measured one from the Crystallography Open Database"}, "values": {"barrier_eV": 0.25, "path_crosses_the_crystal": "in the ab plane", "hops_calculated_in_DFT": [{"between": "two Sb sites", "length_Å": 2.92, "saddle_above_the_lowest_form_eV": 0.25}], "neighbours_of_the_moving_atom": {"at_the_limiting_saddle": "8 Sb at 3.24 to 3.67 Å", "nearest_other_atom_there": "Sb at 4.59 Å", "nearest_Sb_there_had_they_not_moved": "3.38 to 3.74 Å", "nearest_Sb_when_it_is_on_its_lattice_site": "6 at 2.92 to 3.38 Å"}, "size_correction_in_the_barrier_eV": 0.0, "by_the_learned_potential_alone": {"barrier_eV": 0.35, "energies_along_the_limiting_hop_without_size_correction_eV": [0.0, 0.07, 0.21, 0.35, 0.22, 0.07, 0.01], "limiting_hop_bows_by_Å": 0.0}}, "ground_state": {"method": "r²SCAN+rVV10", "program": "dft", "energy_above_hull_meV_per_atom": 0, "magnetic_order": "none"}, "notes_on_the_results": {"notes": ["For the saddle, DFT's energy is that of a structure which the potential relaxed and DFT didn't, since DFT's forces on it were already small.", "On the potential's vacancy and saddle, r²SCAN+rVV10 found forces of 0.06 eV/Å (rms). Relaxing the vacancy in r²SCAN+rVV10 moved atoms by up to 0.14 Å. That took 1 step for the vacancy.", "Joining hops into one network in all three directions takes 0.88 eV, by a calculation that rests partly on structures which only the potential relaxed.", "To the potential this lattice is squeezed, with a mean pressure of 0.9 GPa, which can shift its own values.", "In the supercell the potential has 0.35 eV for the saddle that limits its own easiest path, and on the same structures, with no atom moved, a second potential, PET-OMat, has 0.09 eV.", "The search follows a limited number of forms and hops, and can miss a lower path. Of 4 candidate hops, 2 were followed to a saddle."]}, "run_times": {"this_property": ["The learned potential PET-MAD, relaxations and nudged elastic bands for a vacancy's hops (49 atoms, at least 2 paths, minima and saddles relaxed again with 249 atoms): 41 s on 16 vCPUs (Intel Xeon).", "The learned potential PET-MAD, finite-difference Hessian to precondition DFT's steps, 2 runs (49 atoms): 24 s each on 4 vCPUs (Intel Xeon).", "r²SCAN+rVV10 single point, 3 runs (49 atoms, 54 k-points): 75 s to 7.3 min each on 16 vCPUs (AMD EPYC), summing to 12 min.", "Together these used 3.5 vCPU-hours."]}}